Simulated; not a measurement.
{"formula": "HfAgAu2", "space_group": "Fm-3m", "property": "optical response and colour of a metal", "method": {"name": "r²SCAN", "program": "our DFT code", "known_error": "In our tests on 21 metals, its reflectance near 633 nm missed the measured one by 4 percentage points in the median, but by 19 to 28 in copper, TiN and AuAl₂, and in an earlier test by 38 in VN."}, "notes": ["The spectrum is that of independent particles, without local fields or spin–orbit coupling. The free electrons' damping isn't calculated, but taken as 0.1 eV. The transitions between bands are smeared by 0.1 eV, and their lifetimes, which would smooth peaks and dips, are left out.", "A reflectance is a flat surface's at normal incidence, and the colour is that of its mirror reflection in daylight. They and ε are means over polarisations. The film is free-standing and has that mean ε, and the sunlight is AM1.5G. The sphere is far smaller than the wavelength, and a value for a range is a mean over photon energy.", "r²SCAN puts the filled d bands of Ag and Au too high, so any transitions from them begin too low, in a true metal by some tenths of an eV.", "The lowest plasmon is taken as the first energy at which ε₁ rises through zero with an ε₂ under 2, or under 5 if that zero is sharp. The strongest peak of energy loss can lie far higher. Over 8 eV ε₁ often grazes zero, so the plasmon can be many eV wide, and another zero could have counted. Its energy hasn't been tested against measurement."], "structure": {"cell": {"a": 6.616}, "sites": [["Hf", "4a", 0, 0, 0], ["Ag", "4b", 0.5, 0.5, 0.5], ["Au", "8c", 0.25, 0.25, 0.25]], "relaxed_in": "r²SCAN", "starting_structure": "a calculated one from the Alexandria database"}, "values": {"unscreened_plasma_energy_of_free_electrons_eV": 6.11, "lowest_plasmon_eV": 12.14, "interband_onset_eV": null, "reflectance_percent": {"450 nm": 41, "550 nm": 41, "633 nm": 67, "650 nm": 71}, "permittivity_at_633_nm": {"ε1": -7.3, "ε2": 5.8}, "interband_ε2": {"0.5 eV": 123, "0.75 eV": 49, "1 eV": 25, "1.25 eV": 16, "1.5 eV": 12, "2 eV": 5.2, "3 eV": 7.0, "5 eV": 10}, "plasmonic_quality_−ε1/ε2_at_633_nm": 1.3, "colour_CIELAB": {"L*": 74, "a*": 15, "b*": 7, "C*": 17}, "sunlight_absorbed_by_an_opaque_piece_percent": 32, "daylight_through_a_10_nm_film_percent": 50, "absorption_of_a_small_sphere_in_water_um2_per_um3": {"400 to 700 nm": 29, "700 to 1350 nm": 3.3}, "mean_interband_ε2_from_800_to_2500_nm": 37}, "ground_state": {"method": "r²SCAN", "program": "our DFT code", "energy_above_hull_meV_per_atom": 77, "magnetic_order": "none"}, "repeats": [{"of": "a metal's optical spectrum", "report": ["Where the record gives no value, any figure that this repeat has for it isn't a value either.", "Optical spectrum by independent particles, in VASP with r²SCAN, on the structure that r²SCAN relaxed in our DFT code, without local fields or spin–orbit coupling. It takes from our DFT code what the highest bands add to ε₁. The free electrons' damping isn't calculated, but taken as 0.1 eV. VASP smears the transitions by 0.14 eV, against 0.1 in our DFT code, so more of the lowest ones' absorption can show at 0.5 eV.", "The free electrons' plasma energy is 5.91 eV. The mean ε₁ first rises through zero at 2.39 eV, but with an ε₂ of 8.2 that is too damped to count as a plasmon. The lowest zero that is sharp, or has little loss, is the plasmon at 12.23 eV.", "The transitions between bands give a mean ε₂ of 112 at 0.5 eV, 27 at 1 eV, 5.7 at 2 eV, 7.1 at 3 eV and 10 at 5 eV. Up to 8 eV, it has peaks of 9.1 at 2.6 eV and 11 at 3.9 eV. It is already over 1 at 0.3 eV, the lowest energy that is looked at, so no onset is given. A clear window, in which it stays under 1 just above the plasmon, is looked for only where the plasmon lies under 5 eV.", "At 633 nm (1.96 eV) the mean ε is −6.5 + 6.1i, so that −ε₁/ε₂ is 1.1, and a flat surface reflects 64%, as a mean over polarisations.", "It reflects 41% at 450 nm, 42% at 550 nm and 68% at 650 nm. In daylight that is a lightness L* of 73, with a* = 13 (red is positive and green negative) and b* = 6 (yellow is positive and blue negative), for a chroma of 14.", "An opaque piece absorbs 33% of sunlight (AM1.5G), and a free film 10 nm thick would pass 49% of daylight.", "A sphere of it in water, far smaller than the wavelength, has a cross-section for absorption, in μm² for each μm³, of 29 from 400 to 700 nm and 3.6 from 700 to 1350 nm, as means over photon energy. Between 0.5 and 5 eV its most prominent peak is at 2.10 eV, where it is 35 and ε is −3.6 + 6.4i. By 5 eV it has risen further, to 45. The sphere's plasmon needs ε₁ near −3.5 and a small ε₂.", "From 800 to 2500 nm the transitions between bands give a mean ε₂ of 36. Within that range their ε₂ is 112 at 0.5 eV, 49 at 0.75 eV, 27 at 1 eV, 15 at 1.25 eV and 13 at 1.5 eV.", "These values are from the mean of the spectra on several k-meshes, whose plasma energies are 5.9, 5.9 and 5.9 eV."]}], "notes_on_the_results": {"notes": ["The mean ε₁ first rises through zero at 2.42 eV, but with an ε₂ of 8.1 that is too damped to count as a plasmon. The lowest zero that is sharp, or has little loss, is the plasmon at 12.14 eV.", "Up to 8 eV, the mean ε₂ of the transitions between bands has local peaks of 9.2 at 2.6 eV, 12 at 3.8 eV and 6.8 at 6.2 eV. It is already over 1 at 0.3 eV, the lowest energy that is looked at, so no onset is given. A clear window, in which it stays under 1 just above the plasmon, is looked for only where the plasmon lies under 5 eV.", "Between 0.5 and 5 eV, a small sphere of it in water absorbs with its most prominent peak at 2.10 eV, where its cross-section for each volume is 38 μm² per μm³ and ε is −3.9 + 5.9i. By 5 eV that cross-section has risen further, to 46. The sphere's plasmon needs ε₁ near −3.5 and a small ε₂."]}, "run_times": {"this_property": ["Our DFT code, r²SCAN single point with independent-particle optics (4 atoms, 9×9×9 k-mesh, 70 bands, k·p interpolation between the k-points): 39 s on 4 vCPUs (Intel Xeon)."]}}